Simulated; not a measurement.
{"formula": "RbVO2(SO4)·3H2O", "space_group": "P2_1", "property": "refractive index and optical absorption", "method": {"name": "r²SCAN by independent particles, moved to HSE06's gap, without excitons, local fields, phonons or spin–orbit coupling", "program": "dft", "known_error": "In our tests on 54 crystals with direct gaps over 1.2 eV, it missed the refractive index measured below the gap by 3% on average, while Abbe numbers were about a quarter too high, and absorption near the edge was often only half the measured."}, "notes": ["The onsets share the error of HSE06's gap. In our tests on 35 oxides of early transition metals to which it gave over 4 eV, HSE06's gap was always wider than the measured one, mostly an edge of absorption, by 1.0 eV on average.", "Coordinates of k are in the reciprocal axes of the conventional cell.", "The remaining notes are on the crystal's structure and ground state.", "In a chromate or an alkali metal's vanadate, the gap in r²SCAN can be too wide, as four were by 15 to 23% in our tests."], "values": {"refractive_index_at_long_wavelengths": 1.66, "electronic_permittivity": 2.77, "refractive_index_at_589_nm": 1.69, "refractive_index_at_589_nm_by_polarisation": {"along a": 1.64, "along b": 1.67, "perpendicular to the ab plane": 1.76}, "birefringence_at_long_wavelengths": 0.114, "birefringence_at_589_nm": 0.122, "abbe_number": 35, "onset_of_direct_absorption_at_1_per_μm_eV": 4.75, "onset_above_band_gap_eV": 0.06, "onset_of_direct_absorption_at_10_per_μm_eV": 4.97, "direct_absorption_at_589_nm_per_μm": 0, "efficiency_of_an_ideal_solar_cell_0.5_μm_thick_by_direct_absorption_percent": 0.0}, "structure": {"cell": {"a": 6.217, "b": 9.854, "c": 6.709, "beta": 108.01}, "sites": [["Rb", "2a", 0.1933, -0.0026, 0.1858], ["V", "2a", 0.1196, 0.3441, 0.3781], ["H", "2a", 0.0259, 0.11, 0.6513], ["H", "2a", 0.191, 0.612, 0.2665], ["H", "2a", 0.2755, 0.5536, 0.6914], ["H", "2a", 0.3176, 0.4204, 0.8173], ["H", "2a", 0.3909, 0.688, 0.0752], ["H", "2a", 0.4663, 0.1974, 0.6925], ["S", "2a", 0.4182, 0.8482, 0.7333], ["O", "2a", 0.0427, 0.2898, 0.1408], ["O", "2a", 0.066, 0.5547, 0.2842], ["O", "2a", 0.1785, 0.2055, 0.5218], ["O", "2a", 0.1829, 0.8759, 0.589], ["O", "2a", 0.2202, 0.4607, 0.6883], ["O", "2a", 0.38, 0.7091, 0.2129], ["O", "2a", 0.4374, 0.3908, 0.3995], ["O", "2a", 0.4447, 0.7032, 0.7822], ["O", "2a", 0.4672, 0.9322, 0.9198]], "relaxed_in": "r²SCAN", "starting_structure": "a calculated one from the Materials Project"}, "ground_state": {"method": "r²SCAN", "program": "dft", "energy_above_hull_meV_per_atom": 4, "magnetic_order": "none"}, "notes_on_the_results": {"notes": ["Every transition is moved up by 1.39 eV, which makes the least direct gap 4.72 eV, as in HSE06. The band gap in HSE06 is 4.69 eV, and without phonons nothing is absorbed between the two.", "The transition across r²SCAN's least direct gap, at the zone-boundary point k = (0.5, 0, 0), is forbidden or nearly so: its Kane energy 2|p|²/m is under 0.01 eV. No transition at that point up to 3.0 eV higher has a mean Kane energy of 1 eV.", "The polarisations' onsets lie close together: their spread, from where one reaches 1 per μm to where all do, is 0.02 eV.", "Up to 12 eV, the mean ε₂, smoothed, has 6 peaks, of which the lowest in energy and the most prominent are 0.74 at 5.0 eV, 2.5 at 6.7 eV, 1.6 at 8.4 eV and 2.8 at 9.6 eV."]}, "run_times": {"this_property": ["HSE06 single point with band energies (36 atoms, 12 k-points, bands at 7 k-points): 35 s on 16 vCPUs (AMD EPYC).", "r²SCAN single point with independent-particle optics, 2 runs (36 atoms, 48 k-points): 23 s (1 k-point for the optics, 62 empty bands) and 6.3 min (102 empty bands) on 16 vCPUs (AMD EPYC).", "Together these used 1.9 vCPU-hours."]}}